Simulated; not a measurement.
{"formula": "LaMgGe2", "space_group": "I4_1/amd", "property": "electric field gradients and quadrupole couplings", "method": {"name": "r²SCAN", "program": "dft", "known_error": "In our tests on 74 crystals, 83 quadrupole couplings of various elements lay typically 10% from the measured ones, and within 25% four times in five, though small ones can be far off."}, "notes": ["The gradients are for atoms at rest. Vzz is the tensor's principal value of largest size. A coupling is the size of eQVzz/h, for the isotope's tabulated quadrupole moment Q (Stone, IAEA, INDC(NDS)-0833, 2021). A site's number counts its element's sites in the structure's order."], "caution": "Some of these results are doubtful; see the notes after them.", "values": {"sites": {"La": {"Vzz_1e21_V_per_m2": 0.17, "asymmetry": 0.39, "Vzz_axis": "along c", "isotope": "139La", "quadrupole_coupling_size_MHz": 0.824, "highest_NQR_line_MHz": 0.174}, "Mg": {"Vzz_1e21_V_per_m2": 0.24, "asymmetry": 0.76, "isotope": "25Mg", "quadrupole_coupling_size_MHz": 1.14, "highest_NQR_line_MHz": 0.314}, "Ge1": {"Vzz_1e21_V_per_m2": 8.32, "asymmetry": 0.93, "isotope": "73Ge", "quadrupole_coupling_size_MHz": 39.4, "highest_NQR_line_MHz": 6.09}, "Ge2": {"Vzz_1e21_V_per_m2": 11.1, "asymmetry": 0.11, "isotope": "73Ge", "quadrupole_coupling_size_MHz": 52.4, "highest_NQR_line_MHz": 8.72}}}, "structure": {"origin_choice": 2, "cell": {"a": 4.4, "c": 37.871}, "sites": [["La", "8e", 0, 0.25, 0.2985], ["Mg", "8e", 0, 0.25, 0.1251], ["Ge", "8e", 0, 0.25, 0.7647], ["Ge", "8e", 0, 0.25, 0.829]], "relaxed_in": "r²SCAN", "starting_structure": "a calculated one, made by putting other elements into a structure from the Materials Project or the Crystallography Open Database and relaxing it with the learned potential PET-OMat"}, "ground_state": {"method": "r²SCAN", "program": "dft", "energy_above_hull_meV_per_atom": 9, "magnetic_order": "none"}, "notes_on_the_results": {"notes": ["At La, a coarser mesh of k-points changes the gradient by 22%.", "At Mg, Ge1 and Ge2, a coarser mesh of k-points may change the gradient by up to a quarter, or by 0.04 × 10²¹ V/m² where it is small.", "Where the asymmetry is near 1, Vzz's sign and axis say little."]}, "run_times": {"this_property": ["r²SCAN single point with electric field gradients (16 atoms, 512 k-points): 22 s on 16 vCPUs (AMD EPYC).", "r²SCAN single point with electric field gradients (16 atoms, 256 k-points): 39 s on 4 vCPUs (AMD EPYC).", "Together these used 8.5 vCPU-minutes."]}}